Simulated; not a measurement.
{"formula": "La4IrGe", "space_group": "P2_1/m", "property": "relaxed structure and formation energy", "method": {"name": "r²SCAN", "program": "dft", "known_error": "On alloys and other crystals with few anions or none in our tests, it missed measured formation enthalpies by 0.05 eV per atom and volumes by 1.5% on average. Its competing phases and elements may have used any of our builds. Put on one zero, their energies agreed within 0.13 meV per atom in nine of ten, but about one magnetic run in fifty ended in another state."}, "notes": ["A learned potential took the relaxation's first steps, and DFT finished it. No distortion of lower symmetry was looked for, except any that an order of spins or orbitals brings, so the crystal may be unstable against one.", "The values with spin–orbit coupling rest on a further run, with no atom moved and the spins started along c. All the others leave it out.", "The hull is built from a list of measured and predicted phases of these elements, in the same method. Most of those were relaxed by a learned potential and then loosely by DFT, which in a few left the potential's cell as it was.", "In our tests the cohesive energies of 22 transition metals missed by 0.4 eV per atom on average, and a compound carries its elements' errors in proportion.", "The states at the Fermi level are averaged over about 0.1 eV.", "A label such as La1 counts that element's sites, in the structure's order.", "The formation energy is relative to double hcp La, fcc Ir and diamond Ge.", "Our list of phases has no other structure of this formula, so none was compared."], "caution": "Some of these results are doubtful; see the notes after them.", "values": {"formation_energy_eV_per_atom": -0.67, "energy_above_hull_meV_per_atom": 83, "cohesive_energy_eV_per_atom": 5.12, "band_gap_eV": 0.0, "states_at_fermi_level_per_eV_per_atom": 0.86, "unenhanced_sommerfeld_coefficient_mJ_per_K2_per_mol_of_atoms": 2.03, "density_g_per_cm3": 7.36, "volume_Å3_per_atom": 30.83, "magnetic_order": "ferromagnetic", "kind_of_order_is_decided_in_this_method": false, "net_moment_μB_per_formula_unit": 0.75, "formation_energy_with_spin_orbit_eV_per_atom": -0.664, "band_gap_with_spin_orbit_eV": 0.0, "states_at_fermi_level_with_spin_orbit_per_eV_per_atom": 0.85, "dimensions_of_bonding": 3, "is_polar": false, "nearest_neighbours_Å": {"La–Ir": 2.84, "La–Ge": 3.14}, "neighbours": {"La1": "1 Ir at 2.84 Å, 1 Ge at 3.16 Å (Ir–La–Ge 143°) and 6 La (2 at 3.78, 2 at 3.81 and 2 at 3.91 Å) [2 more Ir at 3.76 Å]", "La2": "1 Ir at 2.89 Å, 4 Ge (1 at 3.16, 2 at 3.72 and 1 at 3.78 Å) and 4 La (2 at 3.73 and 2 at 3.90 Å)", "La3": "2 Ir at 2.88 and 3.07 Å, 2 Ge at 3.14 and 3.18 Å and 8 La at 3.52 to 3.91 Å", "Ir": "6 La at 2.84 to 3.07 Å [trigonal prism]", "Ge": "9 La (6 at 3.14 to 3.18 and 3 at 3.72 to 3.78 Å)"}, "lowest_mixture_of_other_formulas": [{"formula": "La5IrGe2", "space_group": "Pnma", "share_of_atoms": 0.667, "formation_energy_eV_per_atom": -0.861, "structure_is_by_analogy": true}, {"formula": "La3Ir", "space_group": "Pnma", "share_of_atoms": 0.333, "formation_energy_eV_per_atom": -0.535, "structure_is_from": "the Materials Project"}], "energy_above_that_mixture_meV_per_atom": 83}, "structure": {"cell": {"a": 6.516, "b": 7.04, "c": 8.068, "beta": 91.32}, "sites": [["La", "2e", 0.0951, 0.25, 0.0984], ["La", "2e", 0.8649, 0.25, 0.6001], ["La", "4f", 0.413, 0.5001, 0.7738], ["Ir", "2e", 0.7072, 0.25, 0.9318], ["Ge", "2e", 0.3098, 0.25, 0.4539]], "relaxed_in": "r²SCAN", "before_relaxation": {"source": "a calculated one from the Alexandria database", "space_group": "P2_1/m", "cell": {"a": 6.476, "b": 7.006, "c": 8.104, "beta": 91.38}, "sites": [["La", "2e", 0.1025, 0.25, 0.098], ["La", "2e", 0.8628, 0.25, 0.6036], ["La", "4f", 0.4065, 0.5029, 0.7721], ["Ir", "2e", 0.7047, 0.25, 0.9332], ["Ge", "2e", 0.3076, 0.25, 0.4542]]}}, "notes_on_the_results": {"notes": ["The magnetic order is undecided, since a rougher run with opposed spins, which are slight within the atomic spheres, ended near or below parallel spins and wasn't followed up. DFT often gives a metal weak moments that the real one lacks, so this one's may not be real."]}, "run_times": {"relaxation_and_ground_state": ["The learned potential PET-MAD, first guess at the structure, which DFT may not use (12 atoms): 13 s on 4 vCPUs (AMD EPYC).", "r²SCAN single point, 2 runs (12 atoms): 34 s (96 k-points, light settings) and 85 s (36 k-points, spin-polarised) on 4 vCPUs (Intel Xeon).", "r²SCAN single point, 12 runs (12 atoms): from 19 s (252 k-points) to 2.3 min (96 k-points, spin-polarised, light settings) on 16 vCPUs, summing to 12 min.", "r²SCAN relaxation, 2 runs (12 atoms): 58 s (252 k-points, 6 steps) and 2.3 min (120 k-points, spin-polarised, 8 steps) on 16 vCPUs (Intel Xeon).", "r²SCAN single point with band energies (12 atoms, 252 k-points, bands at 198 k-points, spin-polarised): 2.5 min on 16 vCPUs (Intel Xeon).", "r²SCAN single point with density of states (12 atoms, 54 k-points, 432-point k-mesh for the density of states, spin-polarised): 30 s on 16 vCPUs (AMD EPYC).", "r²SCAN+SOC single point with density of states (12 atoms, 54 k-points, 432-point k-mesh for the density of states): 5.0 min on 16 vCPUs (Intel Xeon).", "Together these used 6.3 vCPU-hours."]}}